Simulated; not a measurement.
{"formula": "CoPd2Al3", "space_group": "P4/mmm", "property": "Bader charges", "method": {"name": "r²SCAN, with Bader's analysis of the density", "program": "our DFT code", "known_error": "In our tests on over 100 crystals, our DFT code's and VASP's mean charges of an element differed by 0.01 e in the median, and by about 0.3 e at most, in perchlorates, where our DFT code's match a calculation with all the electrons."}, "notes": ["Sites are numbered by element in the order of the structure's list, and are given only where an element's atoms differ by 0.05 e or more.", "A Bader charge is not an oxidation state: in a salt it's usually smaller, and in an alloy it also counts how the atoms share the space.", "Our own script averages the atoms' charges, and gives any maximum of the density on a bond between two like atoms of a non-metal or metalloid to those atoms.", "Electrons between the atoms, as in an electride, count as an atom's unless the density has a maximum there.", "The remaining notes are on the crystal's structure and ground state.", "r²SCAN puts the magnetic metals Cr, Fe and Co too low in energy beside many of their compounds, so one that has been made can seem unstable, most of all where that element is among its competing phases.", "r²SCAN can give a metal moments that are too large, or that the real one lacks, and can choose the wrong order."], "structure": {"cell": {"a": 2.988, "c": 8.959}, "sites": [["Co", "1a", 0, 0, 0], ["Pd", "2g", 0, 0, 0.3292], ["Al", "1d", 0.5, 0.5, 0.5], ["Al", "2h", 0.5, 0.5, 0.1497]], "relaxed_in": "r²SCAN", "starting_structure": "a calculated one from the Alexandria database"}, "values": {"mean_charges_e": {"Co": -1.9, "Pd": -1.79, "Al": 1.83}, "charges_of_unlike_sites_e": {"Al1": 1.9, "Al2": 1.8}, "mean_basin_volumes_Å3": {"Co": 18.6, "Pd": 21.3, "Al": 6.3}}, "ground_state": {"method": "r²SCAN", "program": "our DFT code", "energy_above_hull_meV_per_atom": 40, "magnetic_order": "antiferromagnetic"}, "run_times": {"this_property": ["Our DFT code, r²SCAN single point with Bader charges (12 atoms, 576 k-points, spin-polarised): 28 s on 16 vCPUs (AMD EPYC)."]}}